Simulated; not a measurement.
{"material": "amorphous SiO₂/largely crystalline HfO₂ with an oxide layer of 75% Li and 25% Dy", "family": "dipole layers between amorphous silica and largely crystalline hafnia", "design": {"dopant": "Li", "codopant": "Dy", "share": 25}, "added_cations_1e14_per_cm2": {"Dy": 1.81, "Li": 5.44}, "method": "Learned potentials made this structure. NEP89 quenched the two films, and PET-MAD relaxed them, and then, with every mass set to 25 u, melted the middle of the stack at 5000 K, held it at 3200 K for 4.5 ps, cooled it to 1400 K in 9 ps and then to 100 K, and relaxed it. r²SCAN in our DFT code at 500 eV (PAW, Γ point, dipole correction) then relaxed it for up to 12 steps, towards 0.12 eV/Å. Atoms tagged 0 stayed where the potentials put them, and those tagged 2 moved as one body. The undoped stacks' and crystalline oxides' values were calculated beforehand in our DFT code, with the same PAW files. A threshold shift is the vacuum step of a blank, which is the same stack with a layer of HfO₂, less this stack's. The learned potential is poor for open 4f shells, so it melted Y in place of Dy, and only the DFT relaxation tells the two apart. There Dy is trivalent, with its 4f electrons held in the core, so their levels are left out of the gap.", "check_against_measurements": "This method missed its check: for six elements, differences between mean shifts were 0.32 V off, where 0.25 was allowed and predicting no change gives 0.44. That supports a large change's direction, and not its size. The other quantities are unchecked. Measured with Dy alone, in other stacks: about −0.25 V from a 1 nm cap, of which an unknown share reached the interface (Van Elshocht et al., Journal of Vacuum Science and Technology B 27, 209, 2009). No measured shift was compared for Li.", "limits": "There is no silicon channel, gate metal or fixed charge, and the layer was put at the interface by hand. The potentials have no explicit long-range electrostatics. PET-MAD's energies favour large dipoles more than r²SCAN's do, so it probably exaggerates differences between layers. The slab's free faces can set its gap. The melt's height is fixed by an assumed volume for each oxide, which the added thickness mostly repeats.", "note": "This is one small glass. Its step scatters from glass to glass by 0.6 to 1.2 V, depending on the layer, so only the mean of many is a prediction. A state's shares are as our DFT code divides it among the atoms, and another division would give other shares.", "caution": "Some of these results are doubtful; see the notes after them.", "zero_of_the_shifts": "The blank only adds HfO₂ to HfO₂, which should shift nothing, yet its vacuum step lies 0.26 ± 0.05 V from that of the stack with no layer, for an unknown cause. So the zero of these shifts is unsure by about that much, and those from the blank were mostly more negative than the measured ones.", "threshold_shift_of_all_cells_V": {"mean": -0.707, "standard_error": 0.075, "cells": 128, "mean_from_the_stack_with_no_layer": -0.443}, "r2SCAN": {"vacuum_step_hafnia_less_silica_eV": 0.395, "slab_gap_eV": 2.479, "highest_filled_state_shares": {"O": 0.95, "Si": 0.0, "Hf": 0.05, "Li": 0.0, "Dy": 0.0}, "lowest_empty_state_shares": {"O": 0.91, "Si": 0.0, "Hf": 0.08, "Li": 0.01, "Dy": 0.0}, "threshold_shift_V": -1.345, "largest_force_left_eV_per_angstrom": 1.922, "dopants": {"Dy": {"effective_coordination_number": 4.45, "oxygen_bond_angstrom": 2.166, "share_of_its_oxygens_on_Si": 0.88, "share_of_its_oxygens_on_Hf": 0.38}, "Li": {"effective_coordination_number": 2.84, "oxygen_bond_angstrom": 1.928, "share_of_its_oxygens_on_Si": 0.62, "share_of_its_oxygens_on_Hf": 0.5}}, "Si_O_Si_bridges": 38, "oxygens_on_one_Si": 17, "O_O_bonds": 1}, "structure_from_the_learned_potentials": {"cell_angstrom": [10.5, 10.5, 28.0], "elements": "O O O O Si O O Si O O O Si O O Si O O Si O O O O O O O O O O Si O Si O Si O O Si O Si O O O O Si O Si O O Si O O Si Si Si O O Si O O O O O Si Si O Si Si O Si Si Si O O O O O O O O O O Hf Hf Hf Hf Hf O Hf O O Hf Hf O O O O O O O O Hf O O O Hf Hf O Hf O O Hf Hf O Hf O O Hf O O O O O O Hf O O Hf Hf Hf O O Hf Hf Hf O Hf O O O O O O O O O O Li Li Dy Li Li O Li O Li O O Dy O", "tags": "01000010101100001000110010110110011101110110101010101000111111100011011021212121222121112212122222112212122111122221211112211211211122221111122111111111111111", "positions_angstrom": [[1.927, 1.31, 7.693], [6.698, 10.216, 11.58], [3.949, 4.829, 5.922], [0.362, 1.265, 5.572], [1.901, 1.433, 6.06], [4.692, 8.739, 5.438], [3.857, 5.277, 16.772], [2.369, 4.428, 6.052], [9.726, 7.295, 13.776], [0.579, 6.617, 7.496], [2.159, 3.93, 11.046], [3.495, 6.052, 15.427], [9.398, 4.539, 7.273], [5.057, 4.369, 8.123], [8.849, 8.543, 6.118], [2.846, 0.21, 5.546], [0.983, 6.083, 11.809], [0.757, 1.27, 8.81], [10.086, 7.746, 5.397], [2.122, 8.178, 5.917], [7.853, 7.902, 12.046], [8.106, 5.354, 12.915], [7.41, 8.107, 5.485], [7.438, 3.297, 8.498], [5.155, 3.075, 12.666], [5.612, 6.641, 6.732], [4.906, 7.798, 9.378], [2.498, 7.602, 10.238], [5.364, 5.053, 6.692], [10.098, 3.9, 11.913], [4.544, 1.876, 13.558], [6.166, 9.104, 7.556], [8.04, 3.655, 7.021], [3.024, 2.31, 13.938], [0.11, 4.934, 9.572], [9.721, 8.81, 9.068], [9.86, 1.13, 8.005], [8.23, 6.95, 13.328], [4.409, 0.593, 12.496], [0.796, 1.742, 10.254], [2.357, 2.89, 5.499], [8.532, 9.455, 9.954], [5.979, 7.392, 15.509], [6.804, 4.389, 6.211], [0.744, 4.616, 11.048], [1.598, 4.3, 7.508], [4.386, 8.7, 11.764], [5.981, 8.136, 6.248], [9.196, 10.25, 12.413], [1.528, 5.65, 5.297], [5.117, 10.127, 11.431], [9.491, 1.085, 6.418], [5.986, 3.574, 9.229], [8.904, 10.156, 5.966], [3.611, 9.394, 7.744], [0.962, 7.053, 5.979], [2.637, 5.197, 14.339], [0.543, 9.761, 8.779], [10.402, 7.686, 10.055], [1.292, 8.666, 12.316], [5.381, 1.712, 14.898], [8.122, 9.436, 11.553], [4.076, 7.443, 10.742], [8.875, 8.168, 7.692], [4.966, 9.235, 8.635], [0.256, 5.11, 8.011], [5.293, 8.844, 15.615], [9.08, 4.037, 13.177], [3.306, 9.262, 6.144], [1.103, 7.592, 11.183], [4.896, 10.373, 9.787], [8.444, 2.309, 6.198], [2.562, 6.546, 22.641], [1.014, 8.264, 17.702], [2.558, 1.297, 22.644], [4.9, 6.44, 14.707], [6.059, 8.987, 22.699], [9.771, 9.827, 15.308], [4.307, 1.337, 20.689], [0.395, 5.4, 16.797], [9.56, 5.175, 21.169], [4.31, 2.59, 22.273], [0.811, 7.839, 22.271], [9.705, 3.6, 16.634], [7.808, 7.84, 22.271], [9.601, 2.508, 18.387], [0.65, 6.443, 18.47], [7.976, 4.629, 16.948], [7.809, 1.339, 20.688], [0.81, 2.589, 22.272], [1.1, 1.599, 18.468], [2.56, 8.987, 22.703], [7.15, 10.411, 14.396], [0.811, 4.061, 20.883], [0.806, 1.338, 20.687], [2.56, 3.738, 22.701], [9.558, 6.544, 22.641], [7.807, 6.589, 20.686], [2.48, 9.978, 14.918], [2.721, 9.198, 16.843], [6.058, 6.546, 22.641], [9.56, 3.735, 22.694], [9.07, 7.57, 17.772], [2.562, 10.425, 21.174], [9.758, 9.396, 17.243], [6.059, 1.297, 22.644], [6.06, 5.176, 21.17], [8.248, 2.663, 13.184], [8.545, 2.112, 15.887], [7.769, 6.078, 18.233], [4.334, 1.354, 18.566], [7.809, 9.312, 20.883], [6.06, 10.426, 21.173], [9.56, 8.984, 22.694], [6.06, 3.737, 22.698], [7.819, 1.235, 18.502], [4.308, 6.587, 20.684], [2.505, 7.346, 15.641], [6.071, 0.221, 19.182], [2.8, 2.617, 18.554], [6.04, 5.375, 19.106], [4.309, 4.06, 20.884], [4.309, 7.838, 22.271], [9.605, 0.008, 18.988], [1.111, 0.181, 16.999], [7.81, 2.59, 22.272], [6.064, 0.157, 16.013], [8.831, 0.874, 14.298], [4.31, 9.31, 20.884], [2.444, 5.631, 19.056], [1.679, 1.292, 15.092], [4.304, 6.261, 18.442], [9.561, 10.425, 21.171], [0.814, 9.312, 20.885], [2.56, 5.175, 21.171], [7.809, 4.062, 20.882], [6.165, 2.013, 17.527], [6.248, 6.88, 17.03], [7.771, 10.242, 17.16], [9.551, 5.35, 19.109], [2.614, 0.104, 19.075], [9.56, 1.293, 22.644], [0.809, 6.586, 20.687], [9.913, 4.307, 14.546], [4.418, 6.066, 11.382], [0.205, 1.07, 11.887], [6.761, 3.218, 16.17], [0.687, 6.154, 14.783], [6.822, 2.889, 12.09], [2.865, 9.21, 13.271], [7.298, 7.279, 14.599], [10.409, 9.093, 13.56], [4.099, 0.278, 16.916], [2.012, 8.649, 8.741], [0.31, 1.346, 13.763], [1.014, 2.613, 16.524], [3.555, 4.476, 12.504], [3.868, 8.067, 18.028]]}, "structure_after_r2SCAN": {"cell_angstrom": [10.5, 10.5, 28.0], "elements": "O O O O Si O O Si O O O Si O O Si O O Si O O O O O O O O O O Si O Si O Si O O Si O Si O O O O Si O Si O O Si O O Si Si Si O O Si O O O O O Si Si O Si Si O Si Si Si O O O O O O O O O O Hf Hf Hf Hf Hf O Hf O O Hf Hf O O O O O O O O Hf O O O Hf Hf O Hf O O Hf Hf O Hf O O Hf O O O O O O Hf O O Hf Hf Hf O O Hf Hf Hf O Hf O O O O O O O O O O Li Li Dy Li Li O Li O Li O O Dy O", "tags": "01000010101100001000110010110110011101110110101010101000111111100011011021212121222121112212122222112212122111122221211112211211211122221111122111111111111111", "positions_angstrom": [[1.927, 1.31, 7.693], [6.596, 10.382, 11.728], [3.949, 4.829, 5.922], [0.362, 1.265, 5.572], [1.901, 1.433, 6.06], [4.692, 8.739, 5.438], [3.784, 5.286, 16.726], [2.369, 4.428, 6.052], [9.733, 7.55, 13.905], [0.579, 6.617, 7.496], [2.126, 4.019, 11.206], [3.446, 6.046, 15.371], [9.398, 4.539, 7.273], [5.057, 4.369, 8.123], [8.849, 8.543, 6.118], [2.846, 0.21, 5.546], [0.824, 6.178, 11.856], [0.757, 1.27, 8.81], [10.086, 7.746, 5.397], [2.122, 8.178, 5.917], [7.969, 8.201, 12.071], [8.208, 5.66, 12.752], [7.41, 8.107, 5.485], [7.438, 3.297, 8.498], [5.059, 2.84, 12.431], [5.612, 6.641, 6.732], [4.862, 7.772, 9.32], [2.455, 7.541, 10.249], [5.364, 5.053, 6.692], [10.054, 3.918, 11.908], [4.511, 1.673, 13.387], [6.166, 9.104, 7.556], [8.04, 3.655, 7.021], [3.188, 2.223, 14.189], [0.142, 4.968, 9.584], [9.672, 8.884, 9.07], [9.86, 1.13, 8.005], [8.285, 7.209, 13.322], [4.052, 0.436, 12.36], [0.798, 1.874, 10.207], [2.357, 2.89, 5.499], [8.484, 9.612, 9.928], [5.905, 7.445, 15.414], [6.804, 4.389, 6.211], [0.71, 4.696, 11.088], [1.598, 4.3, 7.508], [4.442, 8.593, 11.708], [5.981, 8.136, 6.248], [9.113, 10.684, 12.317], [1.528, 5.65, 5.297], [5.049, 10.067, 11.408], [9.491, 1.085, 6.418], [6.019, 3.652, 9.254], [8.904, 10.156, 5.966], [3.611, 9.394, 7.744], [0.962, 7.053, 5.979], [2.598, 5.163, 14.292], [0.536, 9.817, 8.851], [10.326, 7.729, 10.028], [1.21, 8.812, 12.193], [5.724, 1.188, 14.38], [8.104, 9.721, 11.53], [4.055, 7.368, 10.679], [8.875, 8.168, 7.692], [4.966, 9.235, 8.635], [0.256, 5.11, 8.011], [5.195, 8.903, 15.41], [8.984, 4.267, 13.1], [3.306, 9.262, 6.144], [1.028, 7.655, 11.152], [4.933, 10.363, 9.781], [8.444, 2.309, 6.198], [2.288, 6.508, 22.552], [0.784, 8.268, 17.484], [2.284, 1.259, 22.555], [4.862, 6.415, 14.652], [5.786, 8.948, 22.611], [9.168, 9.968, 15.247], [4.033, 1.298, 20.601], [0.228, 5.518, 16.713], [9.287, 5.137, 21.081], [4.036, 2.552, 22.185], [0.538, 7.8, 22.182], [9.511, 3.795, 16.75], [7.535, 7.801, 22.182], [9.307, 2.517, 18.358], [0.363, 6.512, 18.433], [7.744, 4.758, 16.893], [7.536, 1.301, 20.6], [0.537, 2.55, 22.183], [0.824, 1.599, 18.442], [2.287, 8.949, 22.614], [7.648, 10.156, 14.751], [0.538, 4.022, 20.794], [0.532, 1.3, 20.599], [2.287, 3.7, 22.612], [9.285, 6.505, 22.553], [7.534, 6.551, 20.598], [2.073, 9.954, 14.823], [2.475, 9.147, 16.718], [5.785, 6.507, 22.552], [9.287, 3.696, 22.606], [8.924, 7.641, 17.987], [2.289, 10.387, 21.086], [9.499, 9.429, 17.29], [5.786, 1.258, 22.555], [5.786, 5.137, 21.082], [8.048, 2.951, 13.061], [8.345, 2.356, 15.831], [7.506, 6.154, 18.245], [4.006, 1.319, 18.498], [7.536, 9.274, 20.795], [5.786, 10.387, 21.085], [9.287, 8.945, 22.606], [5.787, 3.699, 22.609], [7.552, 1.286, 18.499], [4.034, 6.548, 20.596], [2.457, 7.342, 15.538], [5.759, 0.232, 19.068], [2.526, 2.608, 18.512], [5.77, 5.377, 19.003], [4.036, 4.022, 20.795], [4.036, 7.799, 22.183], [9.391, 0.043, 18.947], [0.732, 0.188, 16.847], [7.537, 2.552, 22.183], [5.879, 0.132, 16.088], [8.758, 1.329, 14.198], [4.036, 9.272, 20.796], [2.178, 5.681, 18.946], [1.631, 1.387, 15.207], [4.029, 6.304, 18.42], [9.288, 10.387, 21.083], [0.54, 9.273, 20.796], [2.287, 5.137, 21.082], [7.536, 4.023, 20.794], [5.924, 1.988, 17.372], [6.204, 7.058, 16.954], [7.543, 10.248, 17.241], [9.326, 5.255, 18.948], [2.319, 0.064, 18.892], [9.287, 1.255, 22.555], [0.535, 6.548, 20.598], [9.753, 4.423, 14.516], [4.464, 5.992, 11.293], [0.101, 1.553, 11.854], [6.685, 3.366, 16.26], [0.64, 6.176, 14.698], [6.718, 2.831, 11.798], [2.72, 9.476, 13.114], [7.222, 7.359, 14.509], [10.462, 9.358, 13.534], [3.813, 0.384, 16.678], [2.001, 8.676, 8.756], [0.222, 1.522, 13.897], [0.767, 2.67, 16.556], [3.654, 4.477, 12.523], [3.71, 8.11, 17.873]]}, "notes_on_the_results": {"known_limit": "Where our DFT code holds a lanthanide's 4f shell in the core, it uses pslibrary's PAW files with an added f projector. That projector was set by agreement with VASP, so a repeat in VASP isn't wholly independent. "}, "run_times": ["melt and quench of 2 cells with the learned potential PET-MAD, 64 runs (158 atoms): 2,567 to 4,824 s each on 4 vCPUs (AMD EPYC, Intel Xeon).", "r²SCAN relaxation in our DFT code, 128 runs (158 atoms): 110 to 700 s each on 16 vCPUs (AMD EPYC, Intel Xeon).", "HSE06 single point in our DFT code, 4 runs (158 atoms): 462 to 659 s each on 16 vCPUs (AMD EPYC)."]}